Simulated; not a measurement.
{"reaction": "[Hf(C₂O₄)(H₂O)₆]²⁺ ⇌ [Hf(C₂O₄)(OH)(H₂O)₄]⁺ + H₂O + H⁺", "what": "Loss of a proton from Hf(IV) with 1 × oxalate, at a net charge of +2", "ligand": {"name": "oxalate", "as_a_neutral_molecule": "C₂H₂O₄", "SMILES_without_its_movable_protons,_and_with_its_donors_numbered": "[O-:1]C(=[O:2])C([O-:3])=[O:4]"}, "about": "An equilibrium in water at 25 °C and infinite dilution, of the sort that decides what wet etches, cleans and polishes dissolve and keep in solution. A complex here has one central atom, and is given in its lowest form found, with whatever number of bound waters that has. Ions and ligands are crossed to fill series, so many of these species would really precipitate, polymerise or react further, or form too slowly to be seen, and none of that is considered.", "series": ["Loss of a proton from M(IV) with 1 × oxalate, at a net charge of +2", "Loss of a proton from Hf(IV) with 1 × L, at a net charge of +2", "Loss of a proton from Hf(IV) with n × oxalate, at a net charge of +2", "Loss of a proton from Hf(IV) with 1 × oxalate, at a net charge of q"], "method": {"solvent": "There are two models of the water, both inside a continuum. The fuller one gives each solute 12 explicit outer waters, beyond any that are bound to its centre. The other has no outer waters. The continuum has no hydrogen bonds, and hydrates small or highly charged ions too weakly, so without outer waters a reaction that neutralises charge is often too favourable by many powers of ten.", "structures": "The learned potential OrbMol-v2, with a cheap continuum and corrections from DFT, searched the number of bound waters, the donors, the protons' places, the shape and the conformation. The lowest forms were then relaxed in B3LYP-D4 by PySCF, in C-PCM water with SMD's radii, with def2-SVP on H to F, def2-TZVP on heavier atoms (less the main groups' f functions), and diffuse functions on N, chalcogens and halogens. They were ranked by their free energy in ωB97M-V, the main method, less 8 kJ/mol for each bound water, which is our estimate of its gain from outer waters. The lowest was given outer waters, as were any close second and any likely form with one or two more bound waters, which may last only among outer ones. The lowest of those was then taken, by that method and the potential's vibrations, or by DFT's own where those were in doubt. It's used in every method. The model with no outer waters uses the form from which that cluster was begun, which needn't be its own lowest. Except under its clusters, a species is described below as it is with no outer waters.", "outer_waters": "The learned potential searched about 250 arrangements of the outer waters on that form, and B3LYP-D4 relaxed the whole of the likeliest cluster in which the solute keeps its protons and ligands. Its vibrations are from one-sided differences of DFT's forces, less the potential's estimate of their anharmonic error. A solute X has the chemical potential of X(H₂O)₁₂, less that of (H₂O)₁₂ at a twelfth of the liquid's concentration. One minimum so stands for the liquid's many arrangements. Bound waters may come off as it relaxes, which leaves more than 12 outer ones, and those further ones are subtracted at water's own chemical potential. The solute's conformation isn't searched again among the waters, so it may keep an inner hydrogen bond that they would really open. A free ligand, or an ion with only water's ligands, usually has the mean of two or three independent searches. Any CCSD(T) value with outer waters is ωB97M-V's, plus what CCSD(T) changes in the reaction without them, in which each proton is for this counted as H₃O⁺ less H₂O. There is none if a species has another form among the waters.", "free_energies": "All methods share the terms for nuclear motion: a rigid rotor with B3LYP-D4's unscaled harmonic vibrations, from differences of its forces, with Grimme's free-rotor entropy for modes under about 100 cm⁻¹. Small imaginary wavenumbers, which waters' nearly free turns often give, count as real. The terms include the spin's multiplicity and the symmetry number, which for a complex and its clusters is that of its donors on the nearest ideal polyhedron, halved if it's chiral and its ligand isn't. A linear complex has the whole molecule's, if that is larger. Other forms, conformers and orbital degeneracy aren't counted. Solutes are at 1 mol/L, and water is the pure liquid.", "stand_ins": "So it searched again, with a closed-shell element standing in for the centre, for the outer waters of [Hf(C₂O₄)(H₂O)₆]²⁺, and for the outer waters of [Hf(C₂O₄)(OH)(H₂O)₄]⁺. DFT relaxed both results with the real element, and the second was taken if it was clearly lower or a new form.", "energies": "Final energies are single points by PySCF, in the def2-TZVPD basis with density fitting, in SMD's continuum of water at 25 °C, with SMD18's radii for Br and I and at least 2 Å for each metal. Elements past Kr have def2's scalar-relativistic core potentials, and there is no other relativity, no spin–orbit coupling and no counterpoise correction. The second continuum is C-PCM, with 1.2 times the van der Waals radii (1.32 Å for H, and at least 2.4 Å for metals) and no surface tensions. The values in a vacuum are on the same structures. There most ions with two or more negative charges don't bind their last electrons, which only the basis holds in. CCSD(T) is a composite estimate of its basis limit in a vacuum, with ωB97M-V's solvation energy added: Hartree–Fock in quadruple zeta, MP2's correlation extrapolated from triple and quadruple zeta (both by PySCF), and Psi4's DLPNO-CCSD(T) less its local MP2 in triple zeta, with its normal cut-offs, but for a tight one on pairs and looser ones on triples. The bases are jun-cc-pV(n+d)Z for H, B to F and Al to Cl, cc-pwCVnZ for the d block, and aug-cc-pwCVnZ less its highest diffuse shell for the heavier p block, with core potentials from Cu on. The d block's outer cores and the heavier p block's d shells are correlated, and other cores are frozen. On 14 small reactions of ours, the local approximation was 0.014 eV (0.6% of their mean size) from canonical CCSD(T) on average, and at most 0.04 eV (3%), and bound every complex a little too weakly.", "water": "With outer waters, a water molecule's chemical potential is the step from (H₂O)₁₂ to (H₂O)₁₃, by the means of about 16 searches of each. Without them, it's that of one molecule in the continuum, at 55.34 mol/L.", "protons": "With outer waters, the proton's chemical potential is calculated, as the step from (H₂O)₁₂ to H⁺(H₂O)₁₂. Without them it isn't calculated: its hydration free energy is −1112.5 kJ/mol, which Tissandier and colleagues derived from measurements (as given by Kelly, Cramer and Truhlar, J. Phys. Chem. B 111, 408).", "properties": "Charges, spins and Wiberg's bond orders are of ωB97M-V's orbitals in SMD, in intrinsic atomic orbitals that are built on the free atoms' Hartree–Fock orbitals. The frontier levels are that calculation's too, where the lowest empty one is often a diffuse state, and the dipole is about the centre of mass.", "tests": "Of 464 species that were searched again with twice the starts, 13 came out over 14 kJ/mol lower with outer waters, which is 2.5 powers of ten in a constant, and 13 as much higher. The largest fall was 25 kJ/mol. Of 925 searches of outer waters on ions that had several, 1 ended over 25 kJ/mol above their middle one, or the lower of two. Such a stray is left out, but wouldn't be noticed in a complex with a ligand, which nearly always has only one. In 189 reactions with no outer waters, ωB97M-V/def2-QZVPPD was 2.9 kJ/mol from the main method on average (4.2% of their free energies' mean size). In 189 reactions with no outer waters, ωB97M-V by Psi4 was 0.9 kJ/mol from the main method on average (1.3% of their free energies' mean size).", "runs": "The runs below include those on rival forms, whose warnings needn't apply to the forms that are used."}, "results": [{"model": "with 12 outer waters", "equation": "[Hf(C₂O₄)(H₂O)₆]²⁺ ⇌ [Hf(C₂O₄)(OH)(H₂O)₄]⁺ + H₂O + H⁺", "known_error": "Against 183 pKa values of complexes and oxoacids that were measured, or follow from measured constants, ωB97M-V's values with 12 outer waters were 1.6 powers of ten off on average (26% of their mean size), with a mean error of −0.3. The other methods' average misses were: PBE0-D3(BJ) 2.2, r²SCAN-D4 2.6, CCSD(T) 2.1 (on 81). Between like-charged cases that differ only in the ion or the ligand, the 1548 changes were off by 55% of their measured mean size, and 90% of the 1221 of a power of ten or more had the right sign. Within one oxidation state, the 563 changes were off by 80% of their measured mean size, and 85% of the 362 of a power of ten or more had the right sign. The check of ωB97M-V, whose marks were 2 powers of ten, 50% and 85%, was missed. For the 27 with this case's charges, the mean error was −0.4, with a standard deviation of 1.6. Too few have this ion or this ligand to give an error for those.", "scatter": "Independent searches of one solute's outer waters scatter by about 6 kJ/mol, which here is a standard deviation of about 1.4 in the value.", "pKa": {"ωB97M-V": -0.3, "PBE0-D3(BJ)": -3.0, "r²SCAN-D4": -2.4, "CCSD(T)": -1.2}, "agreement": "The 4 methods agree in sign, and span 2.7. They share the structures and the model of the water, whose errors aren't in that spread."}, {"model": "with no outer waters", "equation": "[Hf(C₂O₄)(H₂O)₆]²⁺ ⇌ [Hf(C₂O₄)(OH)(H₂O)₄]⁺ + H₂O + H⁺", "known_error": "Against 184 pKa values of complexes and oxoacids that were measured, or follow from measured constants, ωB97M-V's values with no outer waters were 3.7 powers of ten off on average (61% of their mean size), with a mean error of −1.6. The other methods' average misses were: PBE0-D3(BJ) 3.7, r²SCAN-D4 3.6, LC-ωPBE-D3(BJ) 3.8, CCSD(T) 4.3 (on 98). Between like-charged cases that differ only in the ion or the ligand, the 1583 changes were off by 91% of their measured mean size, and 87% of the 1256 of a power of ten or more had the right sign. Within one oxidation state, the 564 changes were off by 118% of their measured mean size, and 85% of the 363 of a power of ten or more had the right sign. The check of ωB97M-V, whose marks were 2 powers of ten, 50% and 85%, was missed. For the 27 with this case's charges, the mean error was −3.1, with a standard deviation of 2.6. Too few have this ion or this ligand to give an error for those.", "pKa": {"ωB97M-V": -5.2, "PBE0-D3(BJ)": -3.9, "r²SCAN-D4": -3.9, "LC-ωPBE-D3(BJ)": -3.4, "CCSD(T)": -4.5}, "agreement": "The 5 methods agree in sign, and span 1.8, or 35% of ωB97M-V's value. They share the structures and the model of the water, whose errors aren't in that spread.", "in_another_continuum": {"ωB97M-V in C-PCM": -11.0}}], "free_energy's_parts_kJ_per_mol": {"ωB97M-V energy in a vacuum": 569.7, "ωB97M-V SMD solvation": 602.2, "the protons' cited hydration": -1112.5, "B3LYP-D4 nuclear motion, with spin and symmetry": -89.1, "total with no outer waters": -29.8, "ωB97M-V change to the model with outer waters": 28.4, "total with 12 outer waters": -1.4}, "species": [{"species": "[Hf(C₂O₄)(H₂O)₆]²⁺", "spin": "singlet", "coordination_number": 8, "shape": "square antiprismatic", "bonds_to_the_centre": [{"donor": "carboxyl O of C₂O₄", "B3LYP-D4_lengths_Å": [2.118, 2.138], "ωB97M-V_bond_orders": [0.56, 0.54]}, {"donor": "H₂O", "B3LYP-D4_lengths_Å": [2.223, 2.24, 2.265, 2.267, 2.268, 2.282], "ωB97M-V_bond_orders": [0.42, 0.41, 0.38, 0.38, 0.38, 0.36]}], "ωB97M-V_charges_e": {"Hf": 1.84, "C₂O₄": -1.26, "H₂O, on average": 0.24}, "most_positive_proton": {"on": "O", "ωB97M-V_charge_e": 0.452, "B3LYP-D4_bond_length_Å": 0.972}, "ωB97M-V_levels_eV": {"highest filled": -10.344, "lowest empty": 0.325}, "ωB97M-V_dipole_D": 31.44, "ωB97M-V_SMD_solvation_energy_kJ_per_mol": -1172.7, "CCSD_T1_diagnostic": 0.0157, "B3LYP-D4_zero_point_energy_kJ_per_mol": 460.5, "symmetry_number": 1, "searched": {"relaxations by the learned potential": 660, "constitutions ranked by DFT": 63, "forms that DFT began to relax": 9}, "other_forms": [{"form": "[Hf(C₂O₄)(H₂O)₅]²⁺", "spin": "singlet", "shape": "capped trigonal prismatic", "donors": {"carboxyl O of C₂O₄": 2, "H₂O": 5}, "free_energy_above_it_with_no_outer_waters_kJ_per_mol": {"ωB97M-V": 11.9, "PBE0-D3(BJ)": 5.7, "r²SCAN-D4": 12.5, "LC-ωPBE-D3(BJ)": 6.2}}], "B3LYP-D4_harmonic_wavenumbers_cm⁻¹": "13 44 65 70 94 103 130 138 141 156 160 181 183 192 198 215 222 240 244 259 263 270 280 292 304 320 337 342 345 365 367 384 396 415 455 489 556 590 603 620 623 652 667 690 786 853 913 1263 1383 1551 1561 1574 1581 1586 1610 1723 1748 3723 3724 3727 3728 3729 3732 3798 3799 3804 3806 3808 3812", "B3LYP-D4_atoms_Å": "Hf 0.000 0.000 0.000; O -2.106 -0.220 0.009; C -2.886 0.596 -0.634; O -4.104 0.546 -0.665; C -2.081 1.692 -1.392; O -0.804 1.564 -1.216; O -2.632 2.552 -2.060; O -0.253 1.669 1.473; O 1.934 -1.003 0.619; O -0.294 -0.811 2.097; O 0.681 -0.601 -2.029; O 1.690 1.440 -0.527; O -0.422 -2.204 -0.330; H 1.288 -0.043 -2.543; H 2.232 -1.019 1.544; H 0.238 -2.865 -0.059; H -0.167 -1.765 2.242; H 0.157 1.626 2.354; H 1.412 2.325 -0.817; H -1.291 -2.531 -0.043; H -1.119 -0.572 2.553; H 0.842 -1.529 -2.272; H 2.727 -0.934 0.061; H 2.410 1.564 0.115; H -0.147 2.581 1.153", "its_clusters_with_outer_waters": [{"hydrogen_bonds_given_to_the_outer_waters": 10, "hydrogen_bonds_taken_from_them": 2, "ωB97M-V_charge_on_them_e": 0.76, "B3LYP-D4_bonds_to_the_centre_Å": {"carboxyl O of C₂O₄": [2.172, 2.189], "H₂O": [2.209, 2.218, 2.232, 2.236, 2.251, 2.254]}, "ωB97M-V_chemical_potential_less_that_with_no_outer_waters_kJ_per_mol": -74.0}], "the_first_cluster's_B3LYP-D4_atoms_Å": "Hf 0.000 0.000 0.000; O -2.166 -0.153 -0.022; C -2.899 0.575 -0.778; O -4.129 0.541 -0.829; C -2.061 1.544 -1.656; O -0.799 1.366 -1.513; O -2.595 2.385 -2.379; O -0.464 1.807 1.232; O 1.784 -0.962 0.900; O -0.502 -0.625 2.104; O 0.944 -0.703 -1.897; O 1.651 1.455 -0.486; O -0.526 -2.126 -0.282; H 1.526 -0.036 -2.295; H 2.164 -0.504 1.703; H 0.133 -2.867 -0.277; H -0.224 -1.523 2.340; H -0.067 1.849 2.142; H 1.407 2.412 -0.446; H -1.328 -2.475 0.200; H -1.443 -0.507 2.451; H 1.391 -1.592 -2.027; H 2.569 -1.209 0.338; H 2.582 1.353 -0.132; H -0.239 2.669 0.794; O 2.881 0.433 2.885; H 3.270 -0.026 3.644; H 2.165 1.007 3.247; O 0.728 1.973 3.652; H 0.920 2.887 3.920; H 0.209 1.598 4.382; O 0.895 -4.417 -0.360; H 1.353 -4.712 0.442; H 0.039 -4.920 -0.397; O -1.618 -5.417 -0.491; H -2.096 -4.730 0.024; H -1.837 -6.258 -0.061; O 4.122 1.121 0.441; H 4.275 0.238 0.051; H 3.878 0.936 1.373; O 3.960 -1.606 -0.546; H 3.518 -2.144 -1.243; H 4.539 -2.224 -0.073; O -0.934 4.636 -2.357; H -1.516 3.854 -2.501; H -0.379 4.684 -3.150; O -2.607 -3.242 0.980; H -2.381 -3.360 1.916; H -3.399 -2.650 0.981; O -4.647 -1.402 1.119; H -4.609 -0.734 0.394; H -5.584 -1.609 1.256; O 2.250 -2.975 -2.200; H 2.327 -3.352 -3.089; H 1.795 -3.650 -1.638; O 0.499 3.890 -0.179; H 0.895 4.671 0.235; H -0.002 4.212 -0.976; O -2.936 -0.304 3.025; H -3.077 -0.731 3.884; H -3.603 -0.707 2.419"}, {"species": "[Hf(C₂O₄)(OH)(H₂O)₄]⁺", "spin": "singlet", "coordination_number": 7, "shape": "pentagonal bipyramidal", "opposite_each_other": ["H₂O and OH"], "bonds_to_the_centre": [{"donor": "carboxyl O of C₂O₄", "B3LYP-D4_lengths_Å": [2.147, 2.153], "ωB97M-V_bond_orders": [0.52, 0.51]}, {"donor": "OH", "B3LYP-D4_lengths_Å": [1.92], "ωB97M-V_bond_orders": [1.08]}, {"donor": "H₂O", "B3LYP-D4_lengths_Å": [2.248, 2.254, 2.258, 2.293], "ωB97M-V_bond_orders": [0.38, 0.38, 0.34, 0.35]}], "ωB97M-V_charges_e": {"Hf": 1.77, "C₂O₄": -1.31, "H₂O, on average": 0.22, "OH": -0.34}, "most_positive_proton": {"on": "O", "ωB97M-V_charge_e": 0.452, "B3LYP-D4_bond_length_Å": 0.972}, "ωB97M-V_levels_eV": {"highest filled": -10.213, "lowest empty": 0.453}, "ωB97M-V_dipole_D": 29.33, "ωB97M-V_SMD_solvation_energy_kJ_per_mol": -539.7, "CCSD_T1_diagnostic": 0.016, "B3LYP-D4_zero_point_energy_kJ_per_mol": 357.9, "symmetry_number": 1, "searched": {"relaxations by the learned potential": 220, "constitutions ranked by DFT": 27, "forms that DFT began to relax": 9}, "other_forms": [{"form": "[Hf(C₂O₄)(OH)(H₂O)₅]⁺", "spin": "singlet", "shape": "dodecahedral", "donors": {"carboxyl O of C₂O₄": 2, "H₂O": 5, "OH": 1}, "free_energy_above_it_with_no_outer_waters_kJ_per_mol": {"ωB97M-V": 12.7, "PBE0-D3(BJ)": 18.5, "r²SCAN-D4": 10.3, "LC-ωPBE-D3(BJ)": 19.1}}], "B3LYP-D4_harmonic_wavenumbers_cm⁻¹": "25 46 84 88 98 104 124 132 142 147 164 172 182 207 210 226 246 260 267 275 288 293 310 317 341 348 364 375 393 489 515 546 580 582 601 624 653 787 855 915 1278 1395 1533 1561 1566 1571 1712 1734 3730 3735 3737 3739 3809 3811 3817 3823 3901", "B3LYP-D4_atoms_Å": "Hf 0.000 0.000 0.000; O -1.990 0.800 0.112; C -2.872 0.312 0.924; O -4.024 0.703 1.053; C -2.311 -0.874 1.764; O -1.076 -1.133 1.481; O -3.000 -1.461 2.586; O -0.751 -1.377 -1.625; O -0.263 1.549 -1.615; O 1.182 -1.840 0.520; O 1.903 -0.059 -1.277; O 0.891 1.190 1.216; H -0.350 -2.246 -1.793; H -1.067 -1.036 -2.478; H 0.494 2.045 -1.969; H -0.999 2.176 -1.506; H 2.140 -1.875 0.366; H 0.987 -2.317 1.344; H 2.499 0.707 -1.218; H 1.812 -0.267 -2.222; H 1.443 1.783 1.733", "forms_compared_with_outer_waters": {"about": "Each is from its own search, and as DFT left it. Their free energies are by ωB97M-V and the learned potential's vibrations, and are unsure by about 10 kJ/mol. ", "forms": [{"form": "[Hf(C₂O₄)(OH)(H₂O)₄]⁺", "spin": "singlet", "shape": "capped trigonal prismatic", "donors": {"carboxyl O of C₂O₄": 2, "H₂O": 4, "OH": 1}, "free_energy_kJ_per_mol": 0}, {"form": "[Hf(C₂O₄)(OH)(H₂O)₅]⁺", "spin": "singlet", "shape": "dodecahedral", "donors": {"carboxyl O of C₂O₄": 2, "H₂O": 5, "OH": 1}, "free_energy_kJ_per_mol": 19}]}, "its_clusters_with_outer_waters": [{"hydrogen_bonds_given_to_the_outer_waters": 9, "hydrogen_bonds_taken_from_them": 3, "ωB97M-V_charge_on_them_e": 0.53, "B3LYP-D4_bonds_to_the_centre_Å": {"carboxyl O of C₂O₄": [2.175, 2.182], "OH": [2.009], "H₂O": [2.193, 2.196, 2.226, 2.241]}, "ωB97M-V_chemical_potential_less_that_with_no_outer_waters_kJ_per_mol": -61.7}], "the_first_cluster's_B3LYP-D4_atoms_Å": "Hf 0.000 0.000 0.000; O -2.125 0.197 -0.418; C -3.015 0.077 0.497; O -4.231 0.179 0.335; C -2.394 -0.220 1.892; O -1.114 -0.269 1.857; O -3.095 -0.387 2.892; O -0.280 -1.599 -1.545; O -0.201 1.470 -1.616; O 0.896 -1.710 1.046; O 1.997 -0.163 -0.971; O 0.846 1.501 1.034; H 0.465 -2.260 -1.630; H -0.463 -1.292 -2.475; H 0.586 1.946 -2.014; H -0.957 1.492 -2.260; H 1.784 -2.075 0.787; H 0.852 -1.750 2.044; H 2.842 -0.007 -0.503; H 2.129 -0.141 -1.955; H 1.551 2.048 0.634; O 2.557 0.507 2.960; H 2.122 -0.294 3.322; H 1.874 0.889 2.355; O -0.556 -0.673 -4.052; H -0.876 -1.258 -4.756; H -1.211 0.064 -3.978; O -2.184 1.412 -3.427; H -2.283 2.180 -4.011; H -3.088 1.226 -3.053; O 0.990 -1.746 3.705; H 0.139 -1.559 4.183; H 1.347 -2.556 4.098; O 1.730 -3.360 -1.799; H 2.401 -3.115 -1.126; H 2.167 -3.222 -2.653; O 4.104 0.086 0.783; H 5.057 0.185 0.931; H 3.656 0.196 1.668; O 3.178 2.692 -0.120; H 3.663 3.457 0.225; H 3.680 1.904 0.174; O 2.101 0.011 -3.633; H 1.189 -0.249 -3.907; H 2.708 -0.529 -4.161; O 3.343 -2.589 0.360; H 3.762 -3.226 0.959; H 3.798 -1.728 0.508; O 1.950 2.641 -2.622; H 2.236 1.837 -3.100; H 2.498 2.672 -1.805; O -4.617 0.814 -2.379; H -5.274 1.524 -2.436; H -4.534 0.615 -1.416; O -1.351 -1.132 4.958; H -1.758 -1.858 5.455; H -2.014 -0.885 4.271"}], "run_times": ["a search by a learned potential (OrbMol-v2, with a cheap continuum), with single points and forces by B3LYP-D4 in C-PCM water in PySCF, 4 runs (27 to 31 atoms): 582 to 762 s each on 16 vCPUs (AMD EPYC, Intel Xeon).", "relaxation of the likeliest forms by B3LYP-D4 in C-PCM water, in PySCF (28 atoms): 1,038 s on 16 vCPUs (AMD EPYC).", "a search by a learned potential (OrbMol-v2, with a cheap continuum), with single points by B3LYP-D4 in C-PCM water in PySCF (3 atoms): 18 s on 8 vCPUs (AMD EPYC).", "relaxation of the likeliest forms by B3LYP-D4 in C-PCM water, in PySCF (3 atoms): 17 s on 4 vCPUs (AMD EPYC).", "vibrations by B3LYP-D4 in C-PCM water, in PySCF (3 atoms): 5 s on 4 vCPUs (AMD EPYC).", "def2-TZVPD single points in PySCF, in four functionals in SMD water, and in ωB97M-V also in C-PCM and a vacuum, 7 runs (3 to 25 atoms): 11 to 1,278 s each on 4 vCPUs (AMD EPYC).", "def2-TZVPD single points in PySCF, in four functionals in SMD water, and in ωB97M-V also in C-PCM and a vacuum, 2 runs (28 atoms): 831 to 869 s each on 8 vCPUs (AMD EPYC).", "vibrations by B3LYP-D4 in C-PCM water, in PySCF, 4 runs (21 to 25 atoms): 595 to 1,145 s each on 16 vCPUs (AMD EPYC).", "a search of outer waters by a learned potential (OrbMol-v2, with a cheap continuum), 3 runs (57 to 61 atoms): 1,309 to 1,666 s each on 32 vCPUs (AMD EPYC).", "relaxation with outer waters by B3LYP-D4 in C-PCM water, in PySCF, 4 runs (60 to 61 atoms): 951 to 2,267 s each on 32 vCPUs (AMD EPYC).", "a search of outer waters by a learned potential (OrbMol-v2, with a cheap continuum), with a closed-shell stand-in for the centre, 3 runs (57 to 61 atoms): 984 to 2,167 s each on 32 vCPUs (AMD EPYC, Intel Xeon).", "vibrations with outer waters by B3LYP-D4 in C-PCM water, in PySCF, 6 runs (57 to 61 atoms): 1,510 to 2,902 s each on 32 vCPUs (AMD EPYC).", "def2-TZVPD single points in PySCF, in three functionals in SMD water, 3 runs (57 to 61 atoms): 775 to 1,245 s each on 32 vCPUs (AMD EPYC, Intel Xeon).", "relaxation of the likeliest forms by B3LYP-D4 in C-PCM water, in PySCF (24 atoms): 1,275 s on 8 vCPUs (Intel Xeon).", "relaxation with outer waters by B3LYP-D4 in C-PCM water, in PySCF, 2 runs (57 atoms): 1,304 to 1,388 s each on 16 vCPUs (AMD EPYC)."]}